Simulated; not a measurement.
{"material": "amorphous HfO₂", "defect": "Pd in place of Hf", "method": "These results are calculated by density functional theory, in the hybrid HSE06 unless a key names another functional. The film is modelled by 6 periodic cells, with no surface, which were chosen from 12 for a low energy and a wide gap. First the learned potential PET-MAD-S 1.6 quenched them from the melt at about 70 K/ps, with springs to keep hot anions from pairing. r²SCAN then aged each by keeping whichever of over 100 local disturbances lowered it, and r²SCAN+rVV10 relaxed it to zero stress. Plain r²SCAN then relaxed its atoms once more. Each site is a random Hf atom of a cell. The film only relaxes about the defect, and isn't melted or annealed with it, so an impurity that was there during growth may be bonded otherwise. Our plane-wave PAW DFT code relaxed each charge at fixed volume and spin, first in r²SCAN (500 eV) from distorted starts and from the neighbouring charges' structures, and then in HSE06 (450 eV) from the best of those, and at some sites also from the bond that two holes make in the cell with nothing added, at Γ. Spin–orbit coupling and zero-point motion are left out. Charged cells have Kumagai and Oba's correction, and vertical levels that of Gake et al., both in our own code, with the film's dielectric constants from perturbation theory in r²SCAN, at Γ in one to three of its cells. A carrier that is trapped away from the defect gets a point charge of its own, even in a neutral cell. Where such a neutral has one pair and no spin, the defect's point charge is shifted by the dipole of the ions' moves. With a distant carrier the correction is rough, and can be off by more than the error stated below.", "known_error": "In our tests, mostly on vacancies, H and main-group guests in oxides and nitrides, a site's thermodynamic level in HSE06 moved by 0.05 eV in VASP at the same structures (root mean square), by 0.2 in a cell four times as large, and by 0.2 with 60% more starts, which moved a mean of six sites by 0.1. Most hardly moved, and a few by 1 eV or more. Those starts moved HSE06's vertical levels by 0.4 eV, and formation energies in both HSE06 and r²SCAN by 0.2, apart from two sites in Si₃N₄. Where we compared them, HSE06's gaps of such cells lay from about 1.5 eV under measured ones (SiO₂ and AlN) to about 1 over (Nb₂O₅), so whether a level near an edge is in a real film's gap isn't settled.", "check_against_measurements": "In HSE06, eleven vertical levels in amorphous oxides were 0.9 eV from measured absorption, photoemission and detrapping energies (root mean square), which misses our bar of 0.6, though an absorption also has the attraction that these leave out. The error in a change was 1.2 eV, against 2.1 for predicting none. HSE06's thermodynamic levels in two silicate glasses failed against redox potentials in melts: under 80% of pairs were in order, and changes were worse than predicting none. A melt compensates each charge and these cells don't, and the errors follow the defect's charge, by about 1 eV for each unit.", "definitions": "A level is the Fermi level at which two relaxed charges are equal in energy, whatever barrier lies between them. A vertical level keeps the atoms of its first charge, and has no attraction between electron and hole. Each method's edges are its own highest filled and lowest empty levels of the same cell with nothing added. They can be tail states, and they and the film's own traps can lie on the miscoordinated atoms that a fast quench leaves. U is the level at which a charge gains an electron less that at which it loses one. It is given only at sites where every carrier is on or beside the defect, and the spin on the Pd changes in both steps with no bond between anions made or broken, so its mean needn't be the difference of the mean levels. A carrier counts as spread if under about half of it lies in a sphere of 15 atoms' volume. So small a cell can't hold a shallow, hydrogen-like state. A state with no unpaired electron is spin-restricted. Some vertical levels' final states were also tried with two unpaired electrons, of parallel or opposed spins, and the lowest that is on or beside the defect counts. Each method has its own state of each charge, which is the lowest that it found before any correction, except that one with a spread carrier has to be 0.7 eV lower to count, and one with a carrier trapped elsewhere 0.5 eV. Charges that weren't tried can be lower, as the film itself can trap further carriers. A bond is any contact within 0.45 Å of the covalent radii's sum that no third atom bridges at over 80°. But two cations, or two anions, that have two N or O neighbours in common count as bonded only if they share a filled orbital near the gap. Formation energies have the Fermi level at the method's own valence edge, and exchange atoms with fcc Pd and hcp Hf. They leave out what the glass itself gained, where undoing the defect shows a gain. If the Pd held all the change, its formal valence would be the charge plus 4.", "charges_tried": ["+1", "0", "−1", "−2", "−3", "−4"], "sites": 6, "levels": [{"charges": "+1/0", "above_valence_edge_in_hse06_ev": null, "below_conduction_edge_in_hse06_ev": null, "above_valence_edge_by_site_in_hse06_ev": [1.73, null, 0.68, 1.64, null, 1.17], "above_valence_edge_where_all_carriers_are_on_or_beside_the_defect_in_hse06_ev": null, "above_valence_edge_in_r2scan_ev": null, "notes_on_hse06": ["At 3 of the 6 sites a carrier lies mainly on the film's atoms beyond the defect's first neighbours at charge +1, in a trap that the film has anyway or that the defect made.", "At 1 of the 6 sites there is no value, as at charge +1 and 0 two holes may do better in the bond that they make in the cell with nothing added, which the search didn't settle.", "At 1 of the 6 sites the spin changes on the atoms beside the Pd, and hardly on the Pd itself.", "At 1 of the 6 sites there is no value, as at charge +1 two holes may do better in the bond that they make in the cell with nothing added, which the search didn't settle."]}, {"charges": "0/−1", "above_valence_edge_in_hse06_ev": null, "below_conduction_edge_in_hse06_ev": null, "above_valence_edge_by_site_in_hse06_ev": [1.93, null, 2.13, 1.54, 1.94, 1.59], "above_valence_edge_in_r2scan_ev": null, "notes_on_hse06": ["At 1 of the 6 sites there is no value, as at charge 0 two holes may do better in the bond that they make in the cell with nothing added, which the search didn't settle."]}, {"charges": "−1/−2", "above_valence_edge_in_hse06_ev": {"mean": 1.93, "standard_deviation": 0.36, "sites": 6}, "below_conduction_edge_in_hse06_ev": {"mean": 3.69, "standard_deviation": 0.28, "sites": 6}, "above_valence_edge_by_site_in_hse06_ev": [2.35, 1.26, 2.13, 1.92, 1.98, 1.91], "above_valence_edge_in_r2scan_ev": {"mean": 1.36, "standard_deviation": 0.37, "sites": 6}}, {"charges": "−2/−3", "above_valence_edge_in_hse06_ev": {"mean": 3.47, "standard_deviation": 0.42, "sites": 6}, "below_conduction_edge_in_hse06_ev": {"mean": 2.15, "standard_deviation": 0.34, "sites": 6}, "above_valence_edge_by_site_in_hse06_ev": [3.83, 3.08, 4.03, 3.32, 3.58, 2.99], "above_valence_edge_in_r2scan_ev": {"mean": 2.72, "standard_deviation": 0.37, "sites": 6}}, {"charges": "−3/−4", "above_valence_edge_in_hse06_ev": {"mean": 3.8, "standard_deviation": 0.47, "sites": 6}, "below_conduction_edge_in_hse06_ev": {"mean": 1.81, "standard_deviation": 0.51, "sites": 6}, "above_valence_edge_by_site_in_hse06_ev": [4.5, 4.16, 3.91, 3.48, 3.29, 3.47], "above_valence_edge_in_r2scan_ev": {"mean": 2.87, "standard_deviation": 0.45, "sites": 6}}, {"charges": "+1/−1", "above_valence_edge_in_hse06_ev": null, "below_conduction_edge_in_hse06_ev": null, "above_valence_edge_by_site_in_hse06_ev": [1.83, null, 1.4, 1.59, null, 1.38], "above_valence_edge_where_all_carriers_are_on_or_beside_the_defect_in_hse06_ev": null, "above_valence_edge_in_r2scan_ev": null, "notes_on_hse06": ["At 3 of the 6 sites a carrier lies mainly on the film's atoms beyond the defect's first neighbours at charge +1, in a trap that the film has anyway or that the defect made.", "At 2 of the 6 sites there is no value, as at charge +1 two holes may do better in the bond that they make in the cell with nothing added, which the search didn't settle."]}, {"charges": "0/−2", "above_valence_edge_in_hse06_ev": null, "below_conduction_edge_in_hse06_ev": null, "above_valence_edge_by_site_in_hse06_ev": [2.14, null, 2.13, 1.73, 1.96, 1.75], "above_valence_edge_in_r2scan_ev": null, "notes_on_hse06": ["At 1 of the 6 sites there is no value, as at charge 0 two holes may do better in the bond that they make in the cell with nothing added, which the search didn't settle."]}, {"charges": "−2/−4", "above_valence_edge_in_hse06_ev": {"mean": 3.64, "standard_deviation": 0.36, "sites": 6}, "below_conduction_edge_in_hse06_ev": {"mean": 1.98, "standard_deviation": 0.35, "sites": 6}, "above_valence_edge_by_site_in_hse06_ev": [4.16, 3.62, 3.97, 3.4, 3.43, 3.23], "above_valence_edge_in_r2scan_ev": {"mean": 2.79, "standard_deviation": 0.34, "sites": 6}}], "vertical_levels": [{"from_charge": "+1", "to_charge": "0", "above_valence_edge_in_hse06_ev": null, "below_conduction_edge_in_hse06_ev": null, "above_valence_edge_by_site_in_hse06_ev": [null, null, 1.88, null, null, null], "notes_on_hse06": ["At 5 of the 6 sites there is no value, as a carrier lay away from the defect, the orbital nearest the gap wasn't the defect's, the changed state wasn't found on it, a calculation failed, or a relaxed state is in doubt. Any mean leaves such sites out."]}, {"from_charge": "0", "to_charge": "−1", "above_valence_edge_in_hse06_ev": null, "below_conduction_edge_in_hse06_ev": null, "above_valence_edge_by_site_in_hse06_ev": [3.42, null, 3.99, 3.06, 3.39, 3.15], "notes_on_hse06": ["At 1 of the 6 sites there is no value, as a carrier lay away from the defect, the orbital nearest the gap wasn't the defect's, the changed state wasn't found on it, a calculation failed, or a relaxed state is in doubt. Any mean leaves such sites out."]}, {"from_charge": "−1", "to_charge": "0", "above_valence_edge_in_hse06_ev": {"mean": 0.34, "standard_deviation": 0.28, "sites": 6}, "below_conduction_edge_in_hse06_ev": {"mean": 5.27, "standard_deviation": 0.22, "sites": 6}, "above_valence_edge_by_site_in_hse06_ev": [0.69, 0.0, 0.39, 0.21, 0.64, 0.12], "notes_on_hse06": ["At 1 of the 6 sites it lies within the valence band."]}, {"from_charge": "−1", "to_charge": "−2", "above_valence_edge_in_hse06_ev": {"mean": 3.43, "standard_deviation": 0.42, "sites": 6}, "below_conduction_edge_in_hse06_ev": {"mean": 2.19, "standard_deviation": 0.35, "sites": 6}, "above_valence_edge_by_site_in_hse06_ev": [3.93, 2.69, 3.47, 3.44, 3.72, 3.32]}, {"from_charge": "−2", "to_charge": "−1", "above_valence_edge_in_hse06_ev": {"mean": 0.68, "standard_deviation": 0.22, "sites": 6}, "below_conduction_edge_in_hse06_ev": {"mean": 4.94, "standard_deviation": 0.13, "sites": 6}, "above_valence_edge_by_site_in_hse06_ev": [0.88, 0.33, 0.92, 0.54, 0.71, 0.69]}, {"from_charge": "−2", "to_charge": "−3", "above_valence_edge_in_hse06_ev": {"mean": 5.11, "standard_deviation": 0.52, "sites": 6}, "below_conduction_edge_in_hse06_ev": {"mean": 0.5, "standard_deviation": 0.42, "sites": 6}, "above_valence_edge_by_site_in_hse06_ev": [5.74, 4.27, 5.44, 4.82, 5.31, 5.1], "notes_on_hse06": ["At 1 of the 6 sites it lies within the conduction band."]}, {"from_charge": "−3", "to_charge": "−2", "above_valence_edge_in_hse06_ev": {"mean": 1.94, "standard_deviation": 0.52, "sites": 6}, "below_conduction_edge_in_hse06_ev": {"mean": 3.68, "standard_deviation": 0.51, "sites": 6}, "above_valence_edge_by_site_in_hse06_ev": [2.43, 1.93, 2.62, 1.9, 1.49, 1.26]}, {"from_charge": "−3", "to_charge": "−4", "above_valence_edge_in_hse06_ev": {"mean": 5.63, "standard_deviation": 0.63, "sites": 6}, "below_conduction_edge_in_hse06_ev": {"mean": -0.01, "standard_deviation": 0.63, "sites": 6}, "above_valence_edge_by_site_in_hse06_ev": [6.31, 5.59, 6.23, 5.81, 5.1, 4.71], "notes_on_hse06": ["At 4 of the 6 sites it lies within the conduction band."]}, {"from_charge": "−4", "to_charge": "−3", "above_valence_edge_in_hse06_ev": {"mean": 2.3, "standard_deviation": 0.4, "sites": 6}, "below_conduction_edge_in_hse06_ev": {"mean": 3.32, "standard_deviation": 0.43, "sites": 6}, "above_valence_edge_by_site_in_hse06_ev": [2.65, 2.63, 2.58, 1.78, 1.84, 2.31]}], "u_by_charge_in_hse06_ev": {"−1": null, "−2": {"mean": 1.55, "standard_deviation": 0.3, "sites": 6}, "−3": {"mean": 0.33, "standard_deviation": 0.51, "sites": 6}}, "states_in_hse06": [{"charge": "+1", "sites_by_where_its_carriers_lie": null, "sites_where_it_is_the_lowest_of_the_charges_tried_somewhere_in_the_gap": 4, "sites_where_the_lowest_charge_is_unknown_as_one_has_no_energy": 2, "sites_by_unpaired_electrons": null, "sites_by_element_with_most_spin": null, "sites_with_a_new_bond_between_anions": null, "spin_on_the_added_Pd_where_the_state_has_unpaired_electrons": null, "bonds_of_the_added_Pd": null, "formation_energy_in_r2scan_ev": null}, {"charge": "0", "sites_by_where_its_carriers_lie": null, "sites_where_it_is_the_lowest_of_the_charges_tried_somewhere_in_the_gap": 3, "sites_where_the_lowest_charge_is_unknown_as_one_has_no_energy": 2, "sites_by_unpaired_electrons": null, "bonds_of_the_added_Pd": null, "formation_energy_in_r2scan_ev": null}, {"charge": "−1", "sites_by_where_its_carriers_lie": {"on or beside the defect": 6}, "sites_where_it_is_the_lowest_of_the_charges_tried_somewhere_in_the_gap": 3, "sites_where_the_lowest_charge_is_unknown_as_one_has_no_energy": 2, "sites_by_unpaired_electrons": {"1": 6}, "sites_by_element_with_most_spin": {"Pd": 6}, "spin_on_the_added_Pd_where_the_state_has_unpaired_electrons": {"mean": 0.62, "standard_deviation": 0.03, "sites": 6}, "bonds_of_the_added_Pd": {"O": {"mean_number": 5.3, "mean_length_angstrom": 2.08}}, "formation_energy_in_r2scan_ev": {"mean": 11.98, "standard_deviation": 0.49, "sites": 6}}, {"charge": "−2", "sites_by_where_its_carriers_lie": {"on or beside the defect": 6}, "sites_where_it_is_the_lowest_of_the_charges_tried_somewhere_in_the_gap": 4, "sites_where_the_lowest_charge_is_unknown_as_one_has_no_energy": 2, "sites_by_unpaired_electrons": {"0": 6}, "bonds_of_the_added_Pd": {"O": {"mean_number": 4.0, "mean_length_angstrom": 2.02}, "Hf": {"mean_number": 0.2, "mean_length_angstrom": 3.01}}, "formation_energy_in_r2scan_ev": {"mean": 13.34, "standard_deviation": 0.67, "sites": 6}}, {"charge": "−3", "sites_by_where_its_carriers_lie": {"on or beside the defect": 6}, "sites_where_it_is_the_lowest_of_the_charges_tried_somewhere_in_the_gap": 3, "sites_where_the_lowest_charge_is_unknown_as_one_has_no_energy": 2, "sites_by_unpaired_electrons": {"1": 6}, "sites_by_element_with_most_spin": {"Pd": 6}, "spin_on_the_added_Pd_where_the_state_has_unpaired_electrons": {"mean": 0.77, "standard_deviation": 0.03, "sites": 6}, "bonds_of_the_added_Pd": {"O": {"mean_number": 3.5, "mean_length_angstrom": 2.2}}, "formation_energy_in_r2scan_ev": {"mean": 16.06, "standard_deviation": 0.83, "sites": 6}}, {"charge": "−4", "sites_by_where_its_carriers_lie": {"on or beside the defect": 6}, "sites_where_it_is_the_lowest_of_the_charges_tried_somewhere_in_the_gap": 4, "sites_where_the_lowest_charge_is_unknown_as_one_has_no_energy": 2, "sites_by_unpaired_electrons": {"0": 6}, "bonds_of_the_added_Pd": {"O": {"mean_number": 2.5, "mean_length_angstrom": 2.18}, "Hf": {"mean_number": 0.8, "mean_length_angstrom": 2.76}}, "formation_energy_in_r2scan_ev": {"mean": 18.92, "standard_deviation": 1.1, "sites": 6}}], "film": {"cells": 6, "atoms_in_a_cell": {"Hf": 36, "O": 72}, "atoms_of_all_its_cells_by_number_of_bonds_in_r2scan": {"Hf": {"5": 4, "6": 77, "7": 113, "8": 20, "9": 2}, "O": {"2": 9, "3": 265, "4": 152, "5": 6}}, "density_in_r2scan_rvv10_g_per_cm3": 9.64, "static_dielectric_constant_in_r2scan": 19.14, "electronic_dielectric_constant_in_r2scan": 4.52, "gap_in_hse06_ev": 5.62, "gap_in_r2scan_ev": 4.49, "cells_found_to_trap_one_hole_stably_with_nothing_added_in_hse06": "6 of 6", "level_of_that_hole_above_valence_edge_in_hse06_ev": {"mean": 1.0, "standard_deviation": 0.14, "sites": 6}, "cells_found_to_trap_one_electron_stably_with_nothing_added_in_hse06": "5 of 5", "level_of_that_electron_above_valence_edge_in_hse06_ev": {"mean": 5.04, "standard_deviation": 0.13, "sites": 5}}, "run_times": ["a batch of r²SCAN relaxations in our DFT code, 199 runs (108 atoms): 16 to 883 s each on 16 vCPUs (AMD EPYC, Intel Xeon).", "a batch of HSE06 relaxations in our DFT code, 52 runs (108 atoms): 50 to 3,063 s each on 16 vCPUs (AMD EPYC).", "a batch of HSE06 single points in our DFT code, 6 runs (108 atoms): 765 to 1,039 s each on 16 vCPUs (AMD EPYC).", "a further HSE06 relaxation in our DFT code, 6 runs (108 atoms): 166 to 863 s each on 16 vCPUs (Intel Xeon).", "a further r²SCAN relaxation in our DFT code, 5 runs (108 atoms): 33 to 183 s each on 16 vCPUs (Intel Xeon).", "a further HSE06 single point in our DFT code, 2 runs (108 atoms): 527 to 558 s each on 8 vCPUs (Intel Xeon)."]}